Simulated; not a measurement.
{"formula": "CuZn2AlSe4", "space_group": "I-42m", "property": "point defect", "of": {"defect": "Al vacancy"}, "method": {"name": "r²SCAN supercell at one k-point, searched from several starting structures in PBEsol, corrected for its size, and set against HSE06's band edges", "program": "VASP 6.6.1, with our DFT code for the band edges and the permittivity, and pydefect 0.10.1 for the correction", "known_error": "This sort of defect wasn't checked systematically, but donors' levels deeper than 0.1 eV were 0.4 eV from measured ones on average, and anion vacancies' 0.6 eV; formation energies were 0.5 eV off for Schottky and Frenkel pairs, nearly all in halides, and a like calculation of neutral oxygen vacancies was 0.8 eV off."}, "notes": ["At a charge of −1 or above, the vacancy's holes can bond the anions around it in many ways. So further starting structures brought those anions together, or moved one towards the empty site. The most promising new structures, if any, were also relaxed in r²SCAN, and count where it finds them clearly lower. A still lower one isn't ruled out.", "The remaining notes are on the crystal's structure and ground state.", "r²SCAN puts Cu's and Ag's filled d levels too high, so such a compound's gap is typically 0.6 to 1.1 eV too narrow, and can close."], "caution": "Some of these results are doubtful; see the notes after them.", "structure": {"cell": {"a": 5.633, "c": 11.182}, "sites": [["Cu", "2a", 0, 0, 0], ["Zn", "4d", 0, 0.5, 0.25], ["Al", "2b", 0, 0, 0.5], ["Se", "8i", 0.2485, 0.2485, 0.3781]], "relaxed_in": "r²SCAN", "starting_structure": "a calculated one, made by putting other elements into a structure from the Materials Project or the Crystallography Open Database and relaxing it with the learned potential PET-OMat"}, "values": {"host_band_gap_eV": 2.24, "stable_charges": [0, -1, -2, -3], "further_charges_may_be_stable": true, "transition_levels": [{"charges": "0/-1", "above_valence_band_eV": null, "below_conduction_band_eV": null}, {"charges": "-1/-2", "above_valence_band_eV": null, "below_conduction_band_eV": null}, {"charges": "-2/-3", "above_valence_band_eV": 1.7, "below_conduction_band_eV": 0.54}], "formation_energy_with_fermi_level_at_valence_band_top_eV": {"+3": 2.3, "+2": 2.12, "+1": 2.47, "0": 2.1, "-1": null, "-2": 3.71, "-3": 5.41}, "formation_energy_with_fermi_level_in_mid_gap_eV": null, "growth_for_these_energies": {"favours_the_defect": "most", "chemical_potentials_from_elements_at_0_K_eV": {"Al": -2.53}, "in_equilibrium_with": ["solid ZnSe from the Materials Project", "solid Cu₂AlSe₃ from OQMD", "solid ZnAl₂Se₄ from the Materials Project"]}, "opposite_growth": {"chemical_potentials_from_elements_at_0_K_eV": {"Al": -1.43}, "in_equilibrium_with": ["elemental Cu", "solid ZnSe from the Materials Project", "solid ZnAl₂Se₄ from the Materials Project"], "adds_to_formation_energy_eV": 1.09}, "unpaired_electrons": {"0": 1, "-1": 2, "-2": 1, "-3": 0}}, "ground_state": {"method": "r²SCAN", "program": "our DFT code", "energy_above_hull_meV_per_atom": 0, "magnetic_order": "none"}, "notes_on_the_results": {"notes": ["Charges from +3 to −3 were calculated, in a supercell of 48 atoms whose images lie 10.5 Å apart. There, at one mean-value k-point, away from Γ, VASP relaxed 34 defect structures with PBEsol, and then, with r²SCAN, the best at each charge that the defect held. A relaxation stops, often at its first step in the second functional, once it is predicted to gain under 4 meV more in the first or 8 meV in the second, and that gain is counted. One that runs out of steps may have up to 50 meV left. The size correction (after Kumagai and Oba) uses a static permittivity of 9.3.", "Aligned by the mean electrostatic potential, HSE06's valence-band top lies 0.62 eV below r²SCAN's, and its conduction-band bottom 0.15 eV above r²SCAN's, whose gap is 1.47 eV with the supercell's settings. Unless it is said below, a deep level stays put while those edges move, so its depth changes by that edge's shift.", "No positive state was found to be stable in the gap (though the crossing (+2/0) lies only 0.01 eV inside the valence band). It isn't clear whether one of its orbitals shifts with a band edge from r²SCAN to HSE06, which leaves its acceptor level and its level (−1/−2) unsettled.", "At a charge of −3, its 4 nearest Se (at first 2.40 Å away) move about 0.1 Å inwards. At a charge of −2, with one unpaired electron and 65% of the atoms' spin on two Se and three Cu, its 4 nearest Se (at first 2.40 Å away) move about 0.1 Å inwards. At a charge of −1, with two unpaired electrons and 73% of the atoms' spin on four Se and four Cu, its 4 nearest Se (at first 2.40 Å away) move about 0.05 Å inwards. At a charge of 0, with one unpaired electron and 73% of the atoms' spin on two Cu and two Se, its 4 nearest Se (at first 2.40 Å away) move by up to 0.5 Å inwards, and two Se have formed a bond of 2.45 Å.", "At a charge of +3 it or the atoms near it can rearrange, but the best such structure that was found misses being stable by 0.20 eV where it comes nearest: one Se atom nearby moves 2.3 Å, into the empty site, and then has 3 Se at 2.48 Å.", "At a charge of −2 the defect can capture a hole from the valence-band top, which frees 1.23 eV. Its luminescence isn't settled, since its level (−1/−2) turns on whether one of its orbitals moves with a band edge, which is in doubt, so these numbers are only for information. The atoms then move, by 1.4 amu^½ Å in mass-weighted distance, and give 0.10 eV to phonons, so the emission peaks at 1.13 eV. Of that relaxation, 0.06 eV is the correction for the cell's size, mostly for the ions' polarisation beyond it. The motion and its forces are only those within the cell. They relax too little within the cell for the phonons' energy to be told from noise, but by a classical estimate the band is 0.17 eV wide at half its height at 300 K. As it came, that energy is 21 meV, for a Huang–Rhys factor of 4.5, which is only for information. The two states' parabolas cross 3.3 eV up, which is the classical barrier to capture without light. Any error in HSE06's gap passes into these energies.", "These further numbers aren't settled. At a charge of −2 the search for a trapped hole found one that is bound by 1.49 eV, but only 22% of it lies on its leading atom. The distortion that traps the hole costs 0.12 eV, so that its light would peak at 0.63 eV.", "With the Fermi level at the conduction-band bottom, Zn on Al's site and a distant vacancy of Zn together cost 1.6 eV less, so there this vacancy may turn into such a pair.", "These numbers aren't settled, and are only for information. With the Fermi level at the valence-band top, the formation energy came out at 2.48 eV at a charge of −1. Counted from the valence-band top, the runs put the level (0/−1) at 0.38 eV and the level (−1/−2) at 1.23 eV. In mid-gap the formation energy came out at 1.36 eV.", "With the Fermi level less than 0.44 eV below the conduction-band bottom its energy is below zero, so it would form until it had pushed the Fermi level back.", "At a charge of +2 and +1, where it isn't stable, the last carriers may be the band's own, which only so small a cell holds near the defect. The size correction reaches 2.5 eV, so the energy at a charge of −3 is less sure. The depth of the level (−2/−3) is nearly all the valence-band top's move to HSE06's and the size correction, so it may in truth be shallow. Each charge's spin was chosen at a k-point that splits degenerate levels, and in PBEsol unless another came close there, so a higher one may be the true one. Only the nearest neighbours are listed, so longer bonds may be left out."]}, "run_times": {"this_property": ["Our DFT code, r²SCAN single point (8 atoms, 75 k-points): 11 s on 4 vCPUs (AMD EPYC).", "Our DFT code, HSE06 single point (8 atoms, 75 k-points): 30 s on 16 vCPUs (AMD EPYC).", "Our DFT code, r²SCAN single point with band energies (8 atoms, 5×5×5 k-mesh, bands at 4 k-points): 12 s on 4 vCPUs (AMD EPYC).", "Our DFT code, r²SCAN DFPT Γ-point phonons, permittivity and Born charges with their ground state (8 atoms, 147 k-points, further k-points of its own for the field's response): 46 s on 16 vCPUs (AMD EPYC).", "pydefect, finite-size charge corrections, 47 runs: 2 to 3 s each on 4 vCPUs, summing to 1.9 min.", "Its runs, timed or not, include those on the perfect crystal, and any on an element, but not those behind its hull of competing phases."]}}